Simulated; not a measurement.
{"formula": "C31H26N2O4S2", "space_group": "P1", "property": "refractive index and optical absorption", "method": {"name": "r²SCAN+rVV10 by independent particles, moved to HSE06's gap, without excitons, local fields, phonons or spin–orbit coupling", "program": "dft", "known_error": "In our tests on three crystals of molecules or rare-gas atoms the refractive index was 6 to 9% too high, partly because their relaxed cells are denser than the measured ones."}, "notes": ["Local fields, which are strong in a molecule or a molecular ion, would lower the index most along its bonds, and can halve the birefringence, though they hardly changed a carbonate's.", "The onsets rest on HSE06's gap, which is too narrow in such crystals, and leave out excitons, which lower a real edge and so take back much of that error, or reverse it. In our two tests, that gap lay 0.3 and 0.4 eV above the measured edge of absorption.", "Coordinates of k are in the reciprocal axes of the conventional cell."], "caution": "The crystal's structure or ground state is in some doubt; see the notes after the results.", "structure": {"cell": {"a": 7.138, "b": 8.367, "c": 10.429, "alpha": 77.95, "beta": 87.24, "gamma": 88.21}, "sites": [["C", "1a", 0, 0, 0], ["C", "1a", 0.006, 0.8491, 0.0911], ["C", "1a", 0.0272, 0.5384, 0.7857], ["C", "1a", 0.0971, 0.3438, 0.6881], ["C", "1a", 0.1509, 0.3693, 0.4421], ["C", "1a", 0.1722, 0.1154, 0.5724], ["C", "1a", 0.2005, 0.4982, 0.7023], ["C", "1a", 0.2235, 0.2539, 0.3595], ["C", "1a", 0.2349, 0.1034, 0.4366], ["C", "1a", 0.3538, 0.1373, 0.1617], ["C", "1a", 0.3655, 0.987, 0.2392], ["C", "1a", 0.3793, 0.7403, 0.8995], ["C", "1a", 0.4133, 0.1235, 0.0254], ["C", "1a", 0.4366, 0.8706, 0.1575], ["C", "1a", 0.4905, 0.8909, 0.9133], ["C", "1a", 0.5554, 0.6856, 0.8262], ["C", "1a", 0.5762, 0.3967, 0.5045], ["C", "1a", 0.5798, 0.247, 0.5972], ["C", "1a", 0.6475, 0.4047, 0.3792], ["C", "1a", 0.6559, 0.1087, 0.5629], ["C", "1a", 0.6736, 0.7961, 0.891], ["C", "1a", 0.7251, 0.2631, 0.3401], ["C", "1a", 0.732, 0.1107, 0.4339], ["C", "1a", 0.7905, 0.2692, 0.211], ["C", "1a", 0.8079, 0.9688, 0.3962], ["C", "1a", 0.8199, 0.8122, 0.4961], ["C", "1a", 0.8609, 0.1294, 0.171], ["C", "1a", 0.8693, 0.9764, 0.2644], ["C", "1a", 0.9105, 0.4274, 0.7201], ["C", "1a", 0.9287, 0.1363, 0.0396], ["C", "1a", 0.943, 0.8375, 0.2187], ["H", "1a", -0.0167, 0.6662, 0.7727], ["H", "1a", 0.0443, 0.4885, 0.8901], ["H", "1a", 0.0516, 0.0065, 0.8995], ["H", "1a", 0.0612, 0.7407, 0.0597], ["H", "1a", 0.1319, 0.243, 0.7687], ["H", "1a", 0.2113, 0.5865, 0.6094], ["H", "1a", 0.2498, 0.7645, 0.8473], ["H", "1a", 0.3351, 0.4786, 0.7482], ["H", "1a", 0.3562, 0.6576, 0.9941], ["H", "1a", 0.4664, 0.9916, 0.8301], ["H", "1a", 0.5152, 0.5053, 0.5326], ["H", "1a", 0.5219, 0.2422, 0.6961], ["H", "1a", 0.549, 0.73, 0.7203], ["H", "1a", 0.5908, 0.5554, 0.8464], ["H", "1a", 0.6418, 0.5184, 0.3072], ["H", "1a", 0.6561, -0.0051, 0.6348], ["H", "1a", 0.6822, 0.7558, 0.5149], ["H", "1a", 0.7246, 0.7288, 0.9842], ["H", "1a", 0.7883, 0.8647, 0.8343], ["H", "1a", 0.7852, 0.3848, 0.1406], ["H", "1a", 0.8024, 0.3513, 0.7779], ["H", "1a", 0.8656, 0.8339, 0.5893], ["H", "1a", 0.8507, 0.4972, 0.6308], ["H", "1a", 0.9179, 0.724, 0.4656], ["H", "1a", 0.9225, 0.2533, 0.9716], ["H", "1a", 0.9517, 0.72, 0.2852], ["O", "1a", 0.1187, 0.5142, 0.4057], ["O", "1a", 0.1628, 0.0042, 0.6681], ["O", "1a", 0.4203, 0.2334, 0.9288], ["O", "1a", 0.4702, 0.726, 0.1947], ["N", "1a", 0.1265, 0.2787, 0.57], ["N", "1a", 0.4591, 0.9599, 0.0291], ["S", "1a", 0.2823, 0.3258, 0.1939], ["S", "1a", 0.3097, 0.9155, 0.405]], "relaxed_in": "r²SCAN+rVV10", "starting_structure": "a measured one from the Crystallography Open Database"}, "values": {"refractive_index_at_long_wavelengths": 1.97, "electronic_permittivity": 3.9, "refractive_index_at_589_nm": 1.78, "refractive_index_at_589_nm_by_polarisation": {"at 11° from a": 0.83, "nearly perpendicular to the ab plane": 2.22, "at 10° from b": 2.3}, "birefringence_at_long_wavelengths": 0.37, "birefringence_at_589_nm": 1.476, "abbe_number": null, "onset_of_direct_absorption_at_1_per_μm_eV": 1.71, "onset_above_band_gap_eV": 0.01, "onset_of_direct_absorption_at_10_per_μm_eV": 1.86, "direct_absorption_at_589_nm_per_μm": 6.1, "efficiency_of_an_ideal_solar_cell_0.5_μm_thick_by_direct_absorption_percent": 24.7}, "ground_state": {"method": "r²SCAN+rVV10", "program": "dft", "energy_above_hull_meV_per_atom": 215, "magnetic_order": "none"}, "notes_on_the_results": {"notes": ["Every transition is moved up by 0.62 eV, which makes the least direct gap 1.71 eV, as in HSE06. That is also its band gap, to within 0.02 eV.", "The transition across r²SCAN+rVV10's least direct gap, at the zone-boundary point k = (0, 0.5, 0.5), is weak: its Kane energy 2|p|²/m is 0.12 eV, as a mean over polarisations. The first transition at that point whose mean Kane energy is 1 eV or more lies 2.58 eV higher.", "Some polarisation reaches 1 per μm at 1.71 eV, and each has done so by 2.59 eV. But they don't all reach it at once until 4.50 eV.", "Up to 9 eV, the mean ε₂, smoothed by 0.1 eV, has 10 peaks, of which the lowest in energy and the most prominent are 1.7 at 1.9 eV, 2.1 at 2.9 eV, 7.6 at 4.3 eV and 2.2 at 6.9 eV.", "Light of 589 nm lies above the direct gap, so the index there is the real part of a complex one, which we haven't tested and which can change fast with the wavelength. The mean index doesn't rise from 656 nm to 486, where it is 2.20 and 2.19, so it has no Abbe number.", "The mean indices, the absorption, its onsets and the efficiency are from n and k averaged over the three principal polarisations, whose permittivities are the eigenvalues of the complex tensor. The electronic permittivity is the mean of those eigenvalues in the static limit, and so needn't be the mean index squared. At 589 nm the three polarisations have indices of 0.83, 2.22 and 2.30, and coefficients 4πk/λ of 18, 0.07 and 0.07 per μm. The onsets that are given for single polarisations are for linear ones, which needn't be these. Where the polarisations differ much, a real film or powder can be far from their mean, depending on its grains' size and orientation. Strong transitions at lower photon energies push at least one polarisation's ε₁ near or below zero there. Local fields and those transitions' lifetimes would move and weaken that resonance, so the values at this wavelength are only rough.", "Sunlight (AM1.5G) offers 22.4 mA/cm² above the band gap of 1.70 eV, of which a film 500 nm thick on a mirror, with no reflection at its front, absorbs 19.2. With only the radiative loss of a perfect absorber with that gap, a film's efficiency would be 24.7%.", "The remaining notes are on the crystal's structure and ground state.", "The crystal's relaxation moved far from the starting structure.", "In our tests on crystals of molecules, so narrow a gap in r²SCAN+rVV10 was typically 25 to 40% narrower than HSE06's, which may itself be too narrow."]}, "run_times": {"this_property": ["HSE06 single point with band energies (65 atoms, 18 k-points, bands at 6 k-points): 45 s on 32 vCPUs (AMD EPYC).", "r²SCAN+rVV10 single point with independent-particle optics (65 atoms, 32 k-points, 8-point k-mesh for the optics, 249 bands, k·p interpolation between the k-points): 94 s on 16 vCPUs (AMD EPYC).", "r²SCAN+rVV10 single point with independent-particle optics (65 atoms, 32 k-points, 1 k-point for the optics, 77 empty bands): 51 s on 16 vCPUs (AMD EPYC).", "Together these used 63 vCPU-minutes."]}}